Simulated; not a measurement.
{"formula": "LaOS", "space_group": "Cmce", "property": "dielectric response", "method": {"name": "r²SCAN perturbation theory, at 0 K", "program": "dft", "known_error": "In our tests against measurements, in r²SCAN, electronic permittivities of main-group and closed-shell compounds were typically 4% too high (65 crystals), and static ones under 20 were 4% off (85, mostly measured at room temperature)."}, "notes": ["The indices and the reflectance, at normal incidence, hold well below the gap and above the vibrations, and the polarisability is by Clausius and Mossotti's relation. A single permittivity is a mean over directions, and the single index and the reflectance follow from the mean electronic permittivity. The principal indices are listed lowest first, and the birefringence is their spread.", "Tensors have x along a and y in the plane of a and b, and a Born tensor is that of the atom at its site's listed position, with a row for each direction of the field.", "The listed frequencies are harmonic, at Γ and transverse, with each degenerate set given once. Stability away from Γ wasn't calculated.", "The remaining notes are on the crystal's structure and ground state.", "The gap in r²SCAN is typically 20 to 30% too narrow, by our tests."], "values": {"static_permittivity": 15.3, "electronic_permittivity": 5.33, "ionic_permittivity": 9.95, "refractive_index": 2.31, "principal_refractive_indices": [2.151, 2.383, 2.386], "birefringence": 0.235, "reflectance_below_the_gap": 0.157, "electronic_polarisability_Å3_per_formula_unit": 8.28, "static_permittivity_tensor": [[12.6, 0, 0], [0, 16.5, 0], [0, 0, 16.8]], "electronic_permittivity_tensor": [[4.63, 0, 0], [0, 5.68, 0], [0, 0, 5.69]], "born_charges_e": [{"site": "La", "mean": 4.18, "tensor": [[3.99, 0, 0], [0, 4.27, 0.27], [0, -0.1, 4.28]]}, {"site": "O", "mean": -2.84, "tensor": [[-2.55, 0, -0.14], [0, -2.98, 0], [-0.15, 0, -2.98]]}, {"site": "S", "mean": -1.34, "tensor": [[-1.44, 0, 0], [0, -1.29, 0.57], [0, 0.58, -1.3]]}], "infrared_active_frequencies_cm-1": [112, 113, 118, 167, 189, 189, 204, 257, 258, 284, 301, 418], "permittivity_that_each_adds": [0.94, 0.9, 0.0, 2.01, 0.47, 0.31, 0.13, 1.11, 0.02, 2.25, 1.19, 0.61], "other_optical_frequencies_cm-1": [106, 111, 124, 125, 127, 142, 170, 191, 195, 202, 212, 243, 264, 278, 292, 398, 399, 482, 498, 501, 503], "highest_polar_longitudinal_frequency_cm-1": 507}, "measured": ["Measured: highest zone-centre phonon 498 cm⁻¹ (powder, Raman)."], "structure": {"cell": {"a": 13.269, "b": 5.95, "c": 5.945}, "sites": [["La", "8d", 0.1612, 0, 0], ["O", "8e", 0.25, 0.2442, 0.25], ["S", "8f", 0, 0.1247, 0.625]], "relaxed_in": "r²SCAN", "starting_structure": "a measured one from the Crystallography Open Database"}, "ground_state": {"method": "r²SCAN", "program": "dft", "energy_above_hull_meV_per_atom": 0, "magnetic_order": "none"}, "notes_on_the_results": {"notes": ["Of the 9.95 that the ions add to the mean permittivity, 2.25 comes from the vibration at 284 cm⁻¹ (kinetic energy 87% O and 12% La), 2.01 from that at 167 cm⁻¹ (78% S and 21% La) and 1.19 from that at 301 cm⁻¹ (94% O). The lowest vibration that adds 0.1 or more is at 112 cm⁻¹ (84% S and 14% La), and adds 0.94. The polar vibrations' mean frequency, weighted by what each adds and taken over inverse squares, is 181 cm⁻¹.", "The lowest optical vibration's kinetic energy is 79% S and 20% La, and the highest one's 94% O.", "The structure's symmetry forbids piezoelectricity."]}, "run_times": {"this_property": ["r²SCAN DFPT Γ-point phonons, permittivity and Born charges with their ground state (12 atoms, 64 k-points, 256-point k-mesh for the field's response in a reduced basis): 2.2 min on 16 vCPUs (AMD EPYC)."]}}